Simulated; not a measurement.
{"formula": "Sr3SbBO3", "space_group": "P6_3/mmc", "property": "point defect", "of": {"defect": "interstitial H"}, "method": {"name": "r²SCAN supercell at one k-point, searched from several starting structures in PBEsol, corrected for its size, and set against HSE06's band edges", "program": "VASP 6.6.1, with our DFT code for the band edges and the permittivity, and pydefect 0.10.1 for the correction", "known_error": "Hydrogen's levels were 0.07 eV from measured ones on average in eight semiconductors, and localised holes were up to 0.8 eV too deep; formation energies were 0.5 eV off for Schottky and Frenkel pairs, nearly all in halides, and a like calculation of neutral oxygen vacancies was 0.8 eV off."}, "notes": ["Charges from +1 to −1 were calculated, in a supercell of 64 atoms whose images lie 10.7 Å apart. There, at one mean-value k-point, away from Γ, VASP relaxed ten defect structures with PBEsol, and then, with r²SCAN, the best at each charge that the defect held. A relaxation stops, often at its first step in the second functional, once it is predicted to gain under 4 meV more in the first or 8 meV in the second, and that gain is counted. One that runs out of steps may have up to 50 meV left. The size correction (after Kumagai and Oba) uses a static permittivity of 10.4 to 11.3 by axis.", "H₂ is taken as no richer than at 1000 K and 1 bar, and all else is at 0 K. Steam and hydrogen's other gaseous compounds are counted only as solids at 0 K, so in a crystal that hydrogen reduces easily the true formation energy is higher.", "The remaining notes are on the crystal's structure and ground state.", "The gap in r²SCAN is typically 20 to 30% too narrow, by our tests.", "With spin–orbit coupling a gap in r²SCAN is usually too narrow, so it needn't be nearer the real one than the gap without."], "caution": "Some of these results are doubtful; see the notes after them.", "values": {"host_band_gap_eV": 2.93, "stable_charges": [1, 0, -1], "transition_levels": [{"charges": "+1/0", "above_valence_band_eV": null, "below_conduction_band_eV": null}, {"charges": "0/-1", "above_valence_band_eV": 1.46, "below_conduction_band_eV": 1.47, "kind": "hole localised at the defect"}], "formation_energy_with_fermi_level_at_valence_band_top_eV": {"+1": 0.43, "0": 1.63, "-1": 3.08}, "formation_energy_with_fermi_level_in_mid_gap_eV": 1.62, "growth_for_these_energies": {"favours_the_defect": "most", "chemical_potentials_from_elements_at_0_K_eV": {"H": -0.71}, "in_equilibrium_with": ["H₂ gas at 1000 K and 1 bar"]}, "unpaired_electrons": {"+1": 0, "0": 1, "-1": 0}}, "structure": {"cell": {"a": 5.344, "c": 13.673}, "sites": [["Sr", "2b", 0, 0, 0.25], ["Sr", "4f", "1/3", "2/3", 0.6112], ["Sb", "2a", 0, 0, 0], ["B", "2c", "1/3", "2/3", 0.25], ["O", "6h", 0.4829, 0.9658, 0.25]], "relaxed_in": "r²SCAN", "starting_structure": "a calculated one, made by putting other elements into a structure from the Materials Project or the Crystallography Open Database and relaxing it with the learned potential PET-OMat"}, "ground_state": {"method": "r²SCAN", "program": "our DFT code", "energy_above_hull_meV_per_atom": 0, "magnetic_order": "none"}, "notes_on_the_results": {"notes": ["Aligned by the mean electrostatic potential, HSE06's valence-band top lies 0.24 eV below r²SCAN's, and its conduction-band bottom 0.12 eV above r²SCAN's, whose gap is 2.57 eV with the supercell's settings. These values leave out spin–orbit coupling, which narrows the ground state's gap by 0.15 eV. Unless it is said below, a deep level stays put while those edges move, so its depth changes by that edge's shift.", "The level (+1/0) isn't settled, since if the localised hole comes out too deep, it comes out too near the valence band. The crossing (+1/−1) doesn't depend on that, and lies 1.33 eV above the valence-band top. At the level (0/−1) the hole is localised on and around one Sb (one with 8 Sr neighbours). Its energy is taken from the orbital that it empties, in the distorted cell with that orbital filled, since r²SCAN would spread it out, and moves with the valence-band top from r²SCAN to HSE06. In our tests holes that spread this far over their neighbours came out 0.2 to 0.3 eV too deep in a cell of the usual size.", "At a charge of +1, it has 1 Sb at 1.75 Å. At a charge of −1, it has 1 B at 1.35 Å. At a charge of 0 the defect has the localised hole. 38% of its orbital is on one Sb, with 21% on one H and 6% on one Sr nearby. The Sb's 8 bonds to Sr, of 3.38 to 3.46 Å, change by between −0.03 and +0.06 Å. A bond breaks between one B and one H, which part from 1.35 to 2.85 Å.", "The following capture's numbers are only for information, and aren't settled, since the carrier is loosely trapped, and in GaN such a one's emission came out 0.8 eV too low. At a charge of 0 the defect can capture an electron from the conduction-band bottom, which frees 1.47 eV. The atoms then move, by 3.0 amu^½ Å in mass-weighted distance, and give 1.06 eV to phonons, so the emission peaks at 0.41 eV. Of that relaxation, 0.20 eV is the correction for the cell's size, mostly for the ions' polarisation beyond it. The motion and its forces are only those within the cell. By the forces that set off that motion, the phonons' mean energy is 62 meV, and so the Huang–Rhys factor is 17. That makes the band 0.60 eV wide at half its height in the cold, and 0.66 eV at 300 K. The two states' parabolas cross 0.04 eV up, which is the classical barrier to capture without light. Any error in HSE06's gap passes into these energies.", "By this method a hole also traps itself in the perfect crystal, by 0.32 eV, so no more than the rest of its depth binds it to the defect.", "These numbers aren't settled, and are only for information. Counted from the valence-band top, the runs put the level (+1/0) at 1.20 eV.", "The charge 0 is stable by only 0.13 eV, which is within this method's error, so it may not be stable at all. Only its likeliest places were calculated, so a lower one may have been missed. Only the nearest neighbours are listed, so longer bonds may be left out. HSE06 often makes so wide a gap too narrow, by a few tenths of an eV or, in the widest, by over 2 eV, so levels may lie further from one edge or both than is given, and one just inside the true gap may be missed. The edges' error also passes into the formation energies of charged states, and of those with a shallow or localised carrier."]}, "run_times": {"this_property": ["Our DFT code, r²SCAN single point (16 atoms, 50 k-points): 6 s on 4 vCPUs (AMD EPYC 9R45).", "Our DFT code, HSE06 single point with band energies (16 atoms, 50 k-points, bands at 3 k-points): 56 s on 16 vCPUs (AMD EPYC).", "Our DFT code, r²SCAN single point with band energies (16 atoms, 108 k-points, bands at 4 k-points): 11 s on 4 vCPUs (Intel Xeon Platinum 8375C).", "Our DFT code, r²SCAN DFPT Γ-point phonons, permittivity and Born charges with their ground state (16 atoms, 50 k-points, further k-points of its own for the field's response): 5.2 min on 4 vCPUs (Intel Xeon Platinum 8175M).", "pydefect, finite-size charge corrections, 16 runs: 2 to 5 s each on 4 vCPUs (AMD EPYC), summing to 43 s.", "Its runs, timed or not, include those on the perfect crystal, and any on an element, but not those behind its hull of competing phases."]}}